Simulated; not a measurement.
{"formula": "HfPtAl5", "space_group": "P4/mmm", "property": "plasma frequency and Fermi velocity", "method": {"name": "r²SCAN", "program": "The DFT code and BoltzTraP2 26.3.1", "known_error": "In our tests on 28 metals, its plasma frequencies missed the measured ones by 13% in the median and were mostly too high, most of all in the magnets Fe and FeSn, at 1.7 and 2.6 times the measured."}, "notes": ["BoltzTraP2 interpolated the bands from 1071 irreducible k-points. The sums over the Fermi surface are at 300 K, without spin–orbit coupling. The plasma frequency is Drude's, unscreened. All electrons are taken to have one mean free path λ, which isn't calculated. Correlations that make electrons heavier are left out."], "values": {"plasma_frequency_eV": 5.01, "rms_fermi_velocity_1e5_m_per_s": 7.32, "resistivity_times_mean_free_path_1e-16_ohm_m2": 15.6, "lowest_plasma_frequency_eV": 3.75, "highest_plasma_frequency_eV": 5.53, "resistivity_times_mean_free_path_along_best_axis_1e-16_ohm_m2": 13.1, "resistivity_times_mean_free_path_along_worst_axis_1e-16_ohm_m2": 25.3}, "structure": {"cell": {"a": 4.204, "c": 6.738}, "sites": [["Hf", "1a", 0, 0, 0], ["Pt", "1b", 0, 0, 0.5], ["Al", "1c", 0.5, 0.5, 0], ["Al", "4i", 0, 0.5, 0.2902]], "relaxed_in": "r²SCAN", "starting_structure": "a calculated one from the Alexandria database"}, "ground_state": {"method": "r²SCAN", "program": "dft", "energy_above_hull_meV_per_atom": 66, "magnetic_order": "none"}, "notes_on_the_results": {"notes": ["The plasma frequency is 5.53 eV in the ab plane and 3.75 along c, with a root mean square of 5.01. On their own k-mesh, these sums have 0.30 states per eV and atom at the Fermi level.", "The resistivity times λ is 13.1 × 10⁻¹⁶ Ω m² in the ab plane and 25.3 along c, with a harmonic mean of 15.6."]}, "run_times": {"this_property": ["r²SCAN single point with band energies, 2 runs (7 atoms, 384 k-points): 5 s (bands at 75 k-points) and 6 s (bands at 168 k-points) on 4 vCPUs (AMD EPYC).", "r²SCAN single point with band energies, 5 runs (7 atoms, 384 k-points): from 4 s (bands at 320 k-points) to 12 s (bands at 1,071 k-points) on 16 vCPUs (AMD EPYC), summing to 36 s.", "BoltzTraP2, band interpolation and Boltzmann transport, 4 runs (7 atoms, 4 bands): from 8 s (75 irreducible k-points) to 15 s (1,071 irreducible k-points) on 4 vCPUs (AMD EPYC), summing to 42 s.", "Together these used 13 vCPU-minutes."]}}